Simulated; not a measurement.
{"formula": "TiCuSn", "space_group": "P6_3mc", "property": "electron–phonon coupling and superconductivity", "method": {"name": "An attempt at harmonic phonons and their coupling to the electrons by linear response in r²SCAN, without spin–orbit coupling, and then at the isotropic Eliashberg equations, with an assumed μ* of 0.13, the conventional value (arXiv:cond-mat/9604124), which we take at the phonons' root mean square energy", "program": "dft", "known_error": "In our tests on 39 superconductors it gave 0.3 to 5.5 times the measured transition temperature, and typically 1.3 times, on 20 its λ was typically 1.5 times the value inferred from experiment, and a few metals that hardly superconduct, or don't, got transitions of up to 12 K."}, "notes": ["The DFT code relaxed the crystal again in r²SCAN, where its volume is the same. Linear response gave its harmonic phonons and their coupling to the electrons, on a mesh that stands for a supercell 12 Å wide. The electrons' smearing of 0.4 eV, with which the phonons were calculated, can hide a weak charge-density wave. For the sums over the Fermi surface, the phonons and their coupling were interpolated onto a much denser mesh.", "With an eighth of the points on the mesh for the Fermi surface, λ comes out within 1%. The full mesh's density of states is within 3% of the converged one. The phonons' own mesh wasn't refined. At q = (0.5, 0, 0) and q = (0.5, 0, 0.5) in the reciprocal axes of the cell that is given, where a distortion would double the primitive cell, the phonons are merely interpolated, so an instability there could be missed."], "caution": "Some of these results are doubtful; see the notes after them.", "values": {"electron_phonon_coupling_lambda": null, "superconducting_temperature_K": null}, "structure": {"cell": {"a": 4.367, "c": 6.098}, "sites": [["Ti", "2a", 0, 0, 0], ["Cu", "2b", "1/3", "2/3", 0.2008], ["Sn", "2b", "1/3", "2/3", 0.7568]], "relaxed_in": "r²SCAN", "starting_structure": "a calculated one from the Materials Project"}, "ground_state": {"method": "r²SCAN", "program": "dft", "energy_above_hull_meV_per_atom": 8, "magnetic_order": "antiferromagnetic", "kind_of_order_is_decided_in_this_method": false}, "notes_on_the_results": {"notes": ["No value is given. The ground state has moments, which a run in PBEsol didn't keep, and this calculation is of the crystal without them.", "The run's numbers follow all the same. They may be far off.", "Coupling: λ = 0.25, with 0.44 states per eV per atom at r²SCAN's Fermi level. The phonons that couple have a logarithmic mean of 16.7 meV and a root mean square of 19.7 meV, so λ⟨ω²⟩ = 97 meV². That product goes inversely as the mass of the atoms that move, so it weighs light atoms most, and compares the strength of scattering only between crystals of like masses. The highest phonon is 31.7 meV.", "Phonons under 17.5 meV give half of λ. By wavevector, the 14% of the zone that couples most strongly gives half. The three lowest of the 18 branches give 19%. By the atoms that move, Ti gives 0.08, Cu gives 0.08 and Sn gives 0.09.", "Transition: the isotropic Eliashberg equations give none down to 0.1 K with an assumed repulsion of μ* = 0.13, or even 0.10.", "The coupling makes the electrons 1 + λ = 1.25 times as heavy, and with that their heat capacity over the temperature is γ = 3.92 mJ/(mol K²) per formula unit. The bands alone give a plasma energy of E = 2.6 eV and a Fermi speed of v = 0.31 × 10⁶ m/s, in the mean over directions. With no isotropic transition, no gap, penetration depth or coherence length is given.", "The remaining notes are on the crystal's structure and ground state.", "The magnetic order is undecided, since the lowest states are too close to rank with confidence. Only some starts reach its moments, and DFT often gives such a metal moments that the real one lacks, so this one's may not be real."]}, "run_times": {"this_property": ["r²SCAN single point, 2 runs (6 atoms): 7 s (108 k-points) and 16 s (968 k-points) on 4 vCPUs (Intel Xeon).", "r²SCAN relaxation (6 atoms, 486 k-points, 2 steps): 13 s on 4 vCPUs (Intel Xeon).", "r²SCAN DFPT electron–phonon coupling with its ground state, Boltzmann resistivity and Eliashberg equations (6 atoms, 486 k-points, 18-point q-mesh, 9,216-point fine k- and q-mesh): 9.2 min on 60 vCPUs (Intel Xeon).", "Together these used 9.3 vCPU-hours."]}}